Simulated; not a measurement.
{"formula": "CaAl11", "space_group": "I4_1/amd", "property": "orbital make-up of the electronic states", "method": {"name": "r²SCAN, with Löwdin's projections of the states", "program": "our DFT code", "known_error": "In our tests on 61 crystals, our DFT code and VASP agreed within 0.05 eV on a centre and 1 point on a share nine times in ten, but another choice of orbitals often changes a share by 10 to 60% of itself, and typically moves a centre by 0.1 eV, or by 0.3 for an early metal's d and 0.7 for a metal's p."}, "notes": ["Our DFT code projects the states on free atoms' orbitals, made orthogonal by Löwdin's method, and our own script averages over energy, so counts and shares are approximate.", "A shell's centre is the mean energy of the middle 80% of its filled states, over all its element's atoms, and its marks are the means around their 10% and 90% points. Its count includes its share of the bonds, so a formally empty shell has one too.", "Energies are from the Fermi level, and states are counted down to −17 eV. A shell may have gaps between its marks, so its centre is a mean and needn't be a level. Weight in a distant band can pull a mark far out, and the centre too.", "Densities of states are of both spins, and are converged to about 5%, except beside narrow peaks and in dips. Those at the Fermi level are averaged over about 0.1 eV, so beside a steep edge they take in its tail.", "The rest of the states lies in shells that aren't named, such as most elements' outer s, or in no orbital, as between the atoms. Most metals' empty p shells aren't projected on, so their neighbours' counts and shares take in part of that weight.", "The empty d shell of Ca is projected on for the shares, and not for the counts.", "The d shell of Ca is wide enough to take in part of the neighbours' states, so its weight at the Fermi level can be too high."], "values": {"filled_shells": {"Al 3p": {"electrons_per_atom": 2.1, "centre_eV": -4.14, "lower_mark_eV": -8.5, "upper_mark_eV": -0.8}}, "states_at_the_fermi_level_per_eV_per_atom": 0.46, "mean_states_per_eV_per_atom_in_ranges_from_the_fermi_level": {"−1.5 to 0 eV": 0.39, "−0.3 to 0 eV": 0.4, "0 to 0.3 eV": 0.42, "0 to 1.5 eV": 0.42}, "shares_at_the_fermi_level_percent": {"Al 3p": 60, "Ca 3d": 6, "the rest": 33}, "states_at_the_fermi_level_per_eV_per_atom_of_its_element": {"Ca 3d": 0.36, "Al 3p": 0.3}}, "structure": {"origin_choice": 2, "cell": {"a": 10.948, "c": 7.256}, "sites": [["Ca", "4a", 0, 0.75, 0.125], ["Al", "4b", 0, 0.25, 0.375], ["Al", "8d", 0, 0, 0.5], ["Al", "32i", 0.1227, 0.0435, 0.1796]], "relaxed_in": "r²SCAN", "starting_structure": "a calculated one from the Alexandria database"}, "ground_state": {"method": "r²SCAN", "program": "our DFT code", "energy_above_hull_meV_per_atom": 52, "magnetic_order": "none"}, "notes_on_the_results": {"notes": ["Within 1.5 eV of the Fermi level the density of states, per eV and atom and averaged over about 0.1 eV, is highest (0.46) at the Fermi level. Within 1.5 eV of the Fermi level it is lowest (0.31) at the lower end of that range."]}, "run_times": {"this_property": ["Our DFT code, r²SCAN single point with density of states, 2 runs (24 atoms, 6×6×6 k-mesh, 11×11×11 k-mesh for the density of states): 34 to 42 s each on 16 vCPUs (Intel Xeon).", "Of these, the runs added for the analysis of the shells (methods run: r²SCAN) used 9.1 vCPU-minutes.", "Of these, the runs added for the analysis of the Fermi level (methods run: r²SCAN) used 11 vCPU-minutes.", "A calculation may also rest on runs that weren't added for it."]}}